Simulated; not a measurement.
{"formula": "AgSbSe2", "space_group": "C2/c", "property": "band gap under pressure", "method": {"name": "r²SCAN+rVV10, from cells of slightly less and more volume with the shape and atoms relaxed, at 0 K", "program": "dft", "known_error": "In our tests of r²SCAN on nine mostly stiff crystals without moments, the gap's dE/d ln V was on average 1.0 eV from the measured one and its dE/dP 7 meV per GPa, though a soft crystal's error per GPa can be many times that."}, "notes": ["The slopes leave out spin–orbit coupling, which can change them.", "The remaining notes are on the crystal's structure and ground state.", "r²SCAN+rVV10 puts Cu's and Ag's filled d levels too high, so such a compound's gap is typically 0.6 to 1.1 eV too narrow, and can close."], "caution": "Some of these results are doubtful; see the notes after them.", "structure": {"cell": {"a": 12.857, "b": 4.35, "c": 7.105, "beta": 96.58}, "sites": [["Ag", "4c", 0.25, 0.25, 0], ["Sb", "4e", 0, 0.2101, 0.25], ["Se", "8f", 0.1303, 0.1813, 0.6139]], "relaxed_in": "r²SCAN+rVV10", "starting_structure": "a calculated one from the Alexandria database"}, "values": {"gap_slope_with_pressure_meV_per_GPa": -297, "gap_slope_with_log_volume_eV": 7.91, "least_direct_gap_slope_with_log_volume_eV": null, "hydrostatic_bulk_modulus_GPa": 26.6}, "ground_state": {"method": "r²SCAN+rVV10", "program": "dft", "energy_above_hull_meV_per_atom": 0, "band_gap_eV": 0.7, "band_gap_with_spin_orbit_eV": 0.68, "magnetic_order": "none"}, "notes_on_the_results": {"notes": ["With 2% less and more volume (steps of 0.02 in ln V), and the shape and atoms relaxed, the pressure changes by +0.54 and −0.52 GPa, which is a bulk modulus of 26.6 GPa. Each 1% of volume changes a by 0.04%, b by 0.73% and c by 0.17%, and the angles too.", "The r²SCAN+rVV10 gap changes by −156 meV when squeezed and by +161 meV when stretched, so dE/d ln V is 7.91 eV and dE/dP is −297.1 meV per GPa.", "The least direct gap changes by −44 meV when squeezed and by +55 meV when stretched. Those make no single slope. The squeezed side alone gives a dE/d ln V of 2.20 eV and the stretched side 2.77, and neither counts as a result.", "Its elastic constants didn't settle whether the structure is mechanically stable, and these results are for it with its symmetry kept."]}, "run_times": {"this_property": ["r²SCAN+rVV10 relaxation in a fixed cell, 9 runs (8 atoms, 192 k-points): from 8 s (1 step) to 16 s (5 steps) on 16 vCPUs (AMD EPYC), summing to 1.8 min.", "r²SCAN+rVV10 single point with band energies, 3 runs (8 atoms, 120 k-points): from 6 s to 13 s (both of those: bands at 61 k-points) on 16 vCPUs, summing to 25 s.", "Together these used 35 vCPU-minutes."]}}